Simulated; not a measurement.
{"series": "Ions by the loss of OtBu from Zr(OtBu)ₙ, in the gas", "what_changes": "the number of OtBu ligands, n", "about": "These values are gathered from the members' own records, and the series may have further members that aren't given here. A pair of members is compared in the methods that have both. The methods disagree on it if two put it in opposite orders, each by more than any stated margin, and it's otherwise too close to tell if one is within that margin. Signs are counted likewise. A percentage is null where the mean size is within the margin. Agreement between methods doesn't show that they're right.", "quantities": [{"quantity": "the threshold at 0 K of dissociative attachment, with the electron on what is lost, in eV", "methods_and_checks": ["A threshold is the least energy that an electron has to bring for the parts at rest, with no barrier or resonance calculated, and a negative one means that the step gives out energy. Single points in PySCF, in a triple-zeta basis with diffuse functions (quadruple zeta for CCSD(T)), on ωB97X-D3(BJ) structures, with a shared spin–orbit shift and, unless the value is vertical, zero-point energy. A member may never have been made. Each ion has the lowest form that any start reached. Other isomers weren't searched for, and may lie lower. Thresholds of attachment aren't checked against measurements."], "members": [{"member": "e⁻ + Zr(OtBu) → Zr + OtBu⁻", "note": "In the reference determinant of B2GP-PLYP-D3(BJ), Zr(OtBu) is a mixture of spins (⟨S²⟩ is 0.94, against 0.75 for a pure doublet), which makes B2GP-PLYP-D3(BJ) less sure. One determinant may give only part of the spin–orbit lowering of the free Zr, so thresholds that produce it may be too high.", "ωB97M-V": 3.11, "PBE0-D3(BJ)": 3.2, "r²SCAN-D4": 3.14, "B2GP-PLYP-D3(BJ)": 3.18, "CCSD(T)": 3.23}, {"member": "e⁻ + Zr(OtBu)2 → Zr(OtBu) + OtBu⁻", "note": "In ωB97M-V, Zr(OtBu)2 is a mixture of spins (⟨S²⟩ is 0.44, against 0.00 for a pure singlet), and no energy is corrected for that. In the reference determinant of B2GP-PLYP-D3(BJ), Zr(OtBu) is a mixture of spins (⟨S²⟩ is 0.94, against 0.75 for a pure doublet), which makes B2GP-PLYP-D3(BJ) less sure.", "ωB97M-V": 3.23, "PBE0-D3(BJ)": 3.37, "r²SCAN-D4": 3.29, "B2GP-PLYP-D3(BJ)": 3.32}, {"member": "e⁻ + Zr(OtBu)3 → Zr(OtBu)2 + OtBu⁻", "note": "In ωB97M-V, Zr(OtBu)2 is a mixture of spins (⟨S²⟩ is 0.44, against 0.00 for a pure singlet), and no energy is corrected for that.", "ωB97M-V": 3.46, "PBE0-D3(BJ)": 3.51, "r²SCAN-D4": 3.46, "B2GP-PLYP-D3(BJ)": 3.62}, {"member": "e⁻ + Zr(OtBu)4 → Zr(OtBu)3 + OtBu⁻", "ωB97M-V": 3.27, "PBE0-D3(BJ)": 3.21, "r²SCAN-D4": 3.08, "B2GP-PLYP-D3(BJ)": 3.33}], "agreement": {"margin": 0.05, "all methods": {"on_each_member's_sign": {"agree": 4, "disagree": 0}, "on_each_pair's_order": {"agree": 4, "disagree": 1, "too_close_to_tell": 1}}, "PBE0-D3(BJ) against ωB97M-V": {"on_each_member's_sign": {"agree": 4, "disagree": 0}, "on_each_pair's_order": {"agree": 4, "disagree": 0, "too_close_to_tell": 2}, "mean_difference": 0.055, "mean_absolute_difference_as_percent_of_the_mean_size": 2.6, "mean_absolute_difference_in_changes_between_members_as_percent_of_their_mean_size": 58.7}, "r²SCAN-D4 against ωB97M-V": {"on_each_member's_sign": {"agree": 4, "disagree": 0}, "on_each_pair's_order": {"agree": 4, "disagree": 1, "too_close_to_tell": 1}, "mean_difference": -0.025, "mean_absolute_difference_as_percent_of_the_mean_size": 2.1, "mean_absolute_difference_in_changes_between_members_as_percent_of_their_mean_size": 71.6}, "B2GP-PLYP-D3(BJ) against ωB97M-V": {"on_each_member's_sign": {"agree": 4, "disagree": 0}, "on_each_pair's_order": {"agree": 5, "disagree": 0, "too_close_to_tell": 1}, "mean_difference": 0.095, "mean_absolute_difference_as_percent_of_the_mean_size": 2.9, "mean_absolute_difference_in_changes_between_members_as_percent_of_their_mean_size": 29.4}}}, {"quantity": "the threshold at 0 K of dissociative ionisation, in eV", "methods_and_checks": ["A threshold is the least energy that an electron has to bring for the parts at rest, with no barrier or resonance calculated, and a negative one means that the step gives out energy. Single points in PySCF, in a triple-zeta basis with diffuse functions (quadruple zeta for CCSD(T)), on ωB97X-D3(BJ) structures, with a shared spin–orbit shift and, unless the value is vertical, zero-point energy. A member may never have been made. Each ion has the lowest form that any start reached. Other isomers weren't searched for, and may lie lower. The check that follows covers only the members that are marked as within it. On 16 measured thresholds of dissociative ionisation (of halomethanes, three hydrides and three carbonyls), ωB97M-V is off by a mean of 0.25 eV (2.1%), which passes the limit of 3% that was set beforehand, as do its trends."], "members": [{"member": "e⁻ + Zr(OtBu) → Zr⁺ + OtBu + 2 e⁻", "note": "In the reference determinant of B2GP-PLYP-D3(BJ), Zr(OtBu) is a mixture of spins (⟨S²⟩ is 0.94, against 0.75 for a pure doublet), which makes B2GP-PLYP-D3(BJ) less sure. One determinant may give only part of the spin–orbit lowering of the free Zr⁺, so thresholds that produce it may be too high.", "ωB97M-V": 11.44, "PBE0-D3(BJ)": 11.19, "r²SCAN-D4": 11.21, "B2GP-PLYP-D3(BJ)": 11.53, "CCSD(T)": 11.74}, {"member": "e⁻ + Zr(OtBu)2 → Zr(OtBu)⁺ + OtBu + 2 e⁻", "note": "In ωB97M-V, Zr(OtBu)2 is a mixture of spins (⟨S²⟩ is 0.44, against 0.00 for a pure singlet), and no energy is corrected for that.", "ωB97M-V": 10.86, "PBE0-D3(BJ)": 10.61, "r²SCAN-D4": 10.56, "B2GP-PLYP-D3(BJ)": 10.86}, {"member": "e⁻ + Zr(OtBu)3 → Zr(OtBu)2⁺ + OtBu + 2 e⁻", "ωB97M-V": 10.77, "PBE0-D3(BJ)": 10.56, "r²SCAN-D4": 10.54, "B2GP-PLYP-D3(BJ)": 10.82}, {"member": "e⁻ + Zr(OtBu)4 → Zr(OtBu)3⁺ + OtBu + 2 e⁻", "ωB97M-V": 10.59, "PBE0-D3(BJ)": 10.38, "r²SCAN-D4": 10.3, "B2GP-PLYP-D3(BJ)": 10.63}], "agreement": {"margin": 0.05, "all methods": {"on_each_member's_sign": {"agree": 4, "disagree": 0}, "on_each_pair's_order": {"agree": 5, "disagree": 0, "too_close_to_tell": 1}}, "PBE0-D3(BJ) against ωB97M-V": {"on_each_member's_sign": {"agree": 4, "disagree": 0}, "on_each_pair's_order": {"agree": 5, "disagree": 0, "too_close_to_tell": 1}, "mean_difference": -0.23, "mean_absolute_difference_as_percent_of_the_mean_size": 2.1, "mean_absolute_difference_in_changes_between_members_as_percent_of_their_mean_size": 6.1}, "r²SCAN-D4 against ωB97M-V": {"on_each_member's_sign": {"agree": 4, "disagree": 0}, "on_each_pair's_order": {"agree": 5, "disagree": 0, "too_close_to_tell": 1}, "mean_difference": -0.262, "mean_absolute_difference_as_percent_of_the_mean_size": 2.4, "mean_absolute_difference_in_changes_between_members_as_percent_of_their_mean_size": 10.2}, "B2GP-PLYP-D3(BJ) against ωB97M-V": {"on_each_member's_sign": {"agree": 4, "disagree": 0}, "on_each_pair's_order": {"agree": 5, "disagree": 0, "too_close_to_tell": 1}, "mean_difference": 0.045, "mean_absolute_difference_as_percent_of_the_mean_size": 0.4, "mean_absolute_difference_in_changes_between_members_as_percent_of_their_mean_size": 10.6}}}, {"quantity": "the threshold at 0 K of dissociative attachment, with the electron on what remains, in eV", "methods_and_checks": ["A threshold is the least energy that an electron has to bring for the parts at rest, with no barrier or resonance calculated, and a negative one means that the step gives out energy. Single points in PySCF, in a triple-zeta basis with diffuse functions (quadruple zeta for CCSD(T)), on ωB97X-D3(BJ) structures, with a shared spin–orbit shift and, unless the value is vertical, zero-point energy. A member may never have been made. Each ion has the lowest form that any start reached. Other isomers weren't searched for, and may lie lower. Thresholds of attachment aren't checked against measurements."], "members": [{"member": "e⁻ + Zr(OtBu) → Zr⁻ + OtBu", "note": "In the reference determinant of B2GP-PLYP-D3(BJ), Zr(OtBu) is a mixture of spins (⟨S²⟩ is 0.94, against 0.75 for a pure doublet), which makes B2GP-PLYP-D3(BJ) less sure. One determinant may give only part of the spin–orbit lowering of the free Zr⁻, so thresholds that produce it may be too high.", "ωB97M-V": 4.59, "PBE0-D3(BJ)": 4.26, "r²SCAN-D4": 4.18, "B2GP-PLYP-D3(BJ)": 4.82, "CCSD(T)": 4.81}, {"member": "e⁻ + Zr(OtBu)2 → Zr(OtBu)⁻ + OtBu", "note": "In ωB97M-V, Zr(OtBu)2 is a mixture of spins (⟨S²⟩ is 0.44, against 0.00 for a pure singlet), and no energy is corrected for that. In the reference determinant of B2GP-PLYP-D3(BJ), Zr(OtBu)⁻ is a mixture of spins (⟨S²⟩ is 2.30, against 2.00 for a pure triplet), which makes B2GP-PLYP-D3(BJ) less sure.", "ωB97M-V": 4.67, "PBE0-D3(BJ)": 4.51, "r²SCAN-D4": 4.49, "B2GP-PLYP-D3(BJ)": 4.93}, {"member": "e⁻ + Zr(OtBu)3 → Zr(OtBu)2⁻ + OtBu", "ωB97M-V": 4.56, "PBE0-D3(BJ)": 4.59, "r²SCAN-D4": 4.64, "B2GP-PLYP-D3(BJ)": 4.78}, {"member": "e⁻ + Zr(OtBu)4 → Zr(OtBu)3⁻ + OtBu", "ωB97M-V": 4.72, "PBE0-D3(BJ)": 4.64, "r²SCAN-D4": 4.56, "B2GP-PLYP-D3(BJ)": 4.83}], "agreement": {"margin": 0.05, "all methods": {"on_each_member's_sign": {"agree": 4, "disagree": 0}, "on_each_pair's_order": {"agree": 1, "disagree": 3, "too_close_to_tell": 2}}, "PBE0-D3(BJ) against ωB97M-V": {"on_each_member's_sign": {"agree": 4, "disagree": 0}, "on_each_pair's_order": {"agree": 2, "disagree": 1, "too_close_to_tell": 3}, "mean_difference": -0.135, "mean_absolute_difference_as_percent_of_the_mean_size": 3.2, "mean_absolute_difference_in_changes_between_members_as_percent_of_their_mean_size": 207.1}, "r²SCAN-D4 against ωB97M-V": {"on_each_member's_sign": {"agree": 4, "disagree": 0}, "on_each_pair's_order": {"agree": 2, "disagree": 2, "too_close_to_tell": 2}, "mean_difference": -0.167, "mean_absolute_difference_as_percent_of_the_mean_size": 4.5, "mean_absolute_difference_in_changes_between_members_as_percent_of_their_mean_size": 266.1}, "B2GP-PLYP-D3(BJ) against ωB97M-V": {"on_each_member's_sign": {"agree": 4, "disagree": 0}, "on_each_pair's_order": {"agree": 2, "disagree": 0, "too_close_to_tell": 4}, "mean_difference": 0.205, "mean_absolute_difference_as_percent_of_the_mean_size": 4.4, "mean_absolute_difference_in_changes_between_members_as_percent_of_their_mean_size": 82.1}}}]}